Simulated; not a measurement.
{"formula": "CaMgZn2O4", "space_group": "I-42m", "property": "electric field gradients and quadrupole couplings", "method": {"name": "r²SCAN", "program": "dft", "known_error": "In our tests on 74 crystals, 83 quadrupole couplings of various elements lay typically 10% from the measured ones, and within 25% four times in five, though small ones can be far off."}, "notes": ["The gradients are for atoms at rest. Vzz is the tensor's principal value of largest size. A coupling is the size of eQVzz/h, for the isotope's tabulated quadrupole moment Q (Stone, IAEA, INDC(NDS)-0833, 2021).", "The remaining notes are on the crystal's structure and ground state.", "The gap of an oxide of Zn, Cd, In or tetravalent Sn in r²SCAN is often half the real one."], "caution": "Some of these results are doubtful; see the notes after them.", "values": {"sites": {"Ca": {"Vzz_1e21_V_per_m2": 1.92, "asymmetry": 0.0, "isotope": "43Ca", "quadrupole_coupling_size_MHz": 1.89, "highest_NQR_line_MHz": 0.406}, "Mg": {"Vzz_1e21_V_per_m2": -0.6, "asymmetry": 0.0, "isotope": "25Mg", "quadrupole_coupling_size_MHz": 2.91, "highest_NQR_line_MHz": 0.872}, "Zn": {"Vzz_1e21_V_per_m2": 4.75, "asymmetry": 0.0, "Vzz_axis": "along c", "isotope": "67Zn", "quadrupole_coupling_size_MHz": 14.0, "highest_NQR_line_MHz": 4.2}, "O": {"Vzz_1e21_V_per_m2": 6.41, "asymmetry": 0.85, "isotope": "17O", "quadrupole_coupling_size_MHz": 3.97, "highest_NQR_line_MHz": 1.08}}}, "structure": {"cell": {"a": 4.887, "c": 8.63}, "sites": [["Ca", "2a", 0, 0, 0], ["Mg", "2b", 0, 0, 0.5], ["Zn", "4d", 0, 0.5, 0.25], ["O", "8i", 0.227, 0.227, 0.3643]], "relaxed_in": "r²SCAN", "starting_structure": "a calculated one from the Alexandria database"}, "ground_state": {"method": "r²SCAN", "program": "dft", "energy_above_hull_meV_per_atom": 115, "magnetic_order": "none"}, "notes_on_the_results": {"notes": ["Where the asymmetry is near 1, Vzz's sign and axis say little."]}, "run_times": {"this_property": ["r²SCAN single point with electric field gradients (8 atoms, 432 k-points): 9 s on 4 vCPUs (AMD EPYC)."]}}